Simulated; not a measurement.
{"formula": "Gd2MgIrO6", "space_group": "P2_1/c", "property": "electronic permittivity and Born charges", "method": {"name": "HSE06 perturbation theory, with the ions held, on the structure from r²SCAN, in its magnetic order", "program": "dft", "known_error": "In our tests of HSE06 on 15 magnetic insulators, beside four in which it gave no value or didn't finish, the electronic permittivity was typically 6% from the measured one, and no crystal's mean error was much over 10%, except in two compounds of Eu, whose values were 20 and 51% too high, but no tested crystal had a moment on a 4d or 5d metal."}, "notes": ["The indices and the reflectance, at normal incidence, hold well below the gap and above the vibrations, and the polarisability is by Clausius and Mossotti's relation. A single permittivity is a mean over directions, and the single index and the reflectance follow from the mean electronic permittivity. The principal indices are listed lowest first, and the birefringence is their spread.", "Tensors have x along a and y in the plane of a and b, and a Born tensor is that of the atom at its site's listed position, with a row for each direction of the field. An element's sites are numbered in the structure's order.", "The structure's stability wasn't tested in HSE06.", "The remaining notes are on the crystal's structure and ground state.", "The ground state's two gaps alone don't show whether spin–orbit coupling has inverted the bands.", "The magnetic orders were compared without spin–orbit coupling, which is strong on Ir, and can change which is lowest.", "r²SCAN can choose the wrong magnetic order, or give one to a crystal that really has none."], "caution": "Some of these results are doubtful; see the notes after them.", "structure": {"cell": {"a": 5.354, "b": 5.706, "c": 9.354, "beta": 125.04}, "sites": [["Gd", "4e", 0.2704, 0.0707, 0.7475], ["Mg", "2a", 0, 0, 0], ["Ir", "2d", 0.5, 0, 0.5], ["O", "4e", 0.1426, 0.0354, 0.2529], ["O", "4e", 0.2466, 0.6988, 0.0569], ["O", "4e", 0.3719, 0.2024, 0.0562]], "relaxed_in": "r²SCAN", "starting_structure": "a calculated one from the Materials Project"}, "values": {"electronic_permittivity": 4.82, "refractive_index": 2.2, "principal_refractive_indices": [2.147, 2.218, 2.219], "birefringence": 0.072, "reflectance_below_the_gap": 0.14, "electronic_polarisability_Å3_per_formula_unit": 15.6, "electronic_permittivity_tensor": [[4.61, 0, -0.03], [0, 4.93, 0], [-0.03, 0, 4.92]], "born_charges_e": [{"site": "Gd", "mean": 4.06, "tensor": [[4.13, -0.08, -0.29], [-0.34, 4.18, 0.24], [0.09, 0.52, 3.87]]}, {"site": "Mg", "mean": 2.52, "tensor": [[2.38, -0.16, 0.36], [0.35, 2.62, 0.04], [-0.3, 0.08, 2.57]]}, {"site": "Ir", "mean": 3.3, "tensor": [[2.61, -0.73, 0.51], [-0.96, 3.48, 0.23], [0.19, 0.25, 3.8]]}, {"site": "O1", "mean": -2.37, "tensor": [[-2.21, -0.21, -0.52], [-0.28, -1.96, 0.14], [-0.52, 0.25, -2.92]]}, {"site": "O2", "mean": -2.21, "tensor": [[-2.44, 0.28, 0.07], [0.14, -2.15, -0.08], [0.24, -0.08, -2.04]]}, {"site": "O3", "mean": -2.4, "tensor": [[-1.97, -0.56, 0.32], [-0.48, -3.12, 0.53], [0.24, 0.56, -2.1]]}]}, "ground_state": {"method": "r²SCAN", "program": "dft", "energy_above_hull_meV_per_atom": 13, "magnetic_order": "ferrimagnetic", "kind_of_order_is_decided_in_this_method": false}, "notes_on_the_results": {"notes": ["Where the gap without exact exchange is narrow or closed, as it is here, HSE06's electronic permittivity can be far off.", "Spin–orbit coupling may invert the bands, and these values, which leave it out, could then be far off.", "The remaining notes are on the crystal's structure and ground state.", "The magnetic order is undecided, since the lowest states are too close to rank with confidence.", "The gap depends on the order: in r²SCAN and on the same k-points, another state, with opposed spins and no net moment, has a gap that is 0.19 eV wider.", "Without a U, the gap in r²SCAN of a compound with moments on an open d shell can be several times too narrow."]}, "run_times": {"this_property": ["HSE06 single point (20 atoms, 36 k-points, spin-polarised): 68 s on 16 vCPUs (AMD EPYC).", "HSE06 DFPT permittivity and Born charges with their ground state (20 atoms, 36 k-points, further k-points of its own for the field's response, spin-polarised): 6.9 min on 32 vCPUs (AMD EPYC).", "Together these used 4.0 vCPU-hours."]}}